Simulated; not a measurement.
{"film": "amorphous In–Ga–Zn oxide (In:Ga:Zn = 3:2:1)", "defect": "one added O", "series": "Added O atoms in amorphous In–Ga–Zn oxide (In:Ga:Zn = 3:2:1), from site to site", "method": "Plane-wave PAW DFT in our DFT code, at the one k-point (¼, ¼, ¼) and at the film's own fixed lattice. r²SCAN found the structures, with the middle of a smooth cutoff at 330 eV in the searches and then at 540 eV. HSE06, DD-PBE0 and HISS are single points at those structures, at 510 eV. DD-PBE0 has 1/ε∞ = 0.267 of exact exchange, by the film's calculated ε∞, and HISS is a double range-separated hybrid. An even number of electrons was relaxed without spin, and then tested for a lower magnetic state in r²SCAN, but in the hybrids only at a peroxide's saddles with a narrow gap. \"HSE06, relaxed\" is no single point, but has each structure converged again in HSE06. At each charge DFT relaxed starting structures about the site. Where a first round of those gave a form of the wanted sort, with an even number of electrons, a learned potential proposed more. The lowest form of that sort was taken, which needn't be the lowest in the cell. Where hops were searched, it then settled, step by step, into any lower minimum that it reaches with its charge kept, either over less than 0.2 eV or, if that minimum is no hop away, by a way no higher than its lowest hop. The film wasn't annealed about it. At −2 the added O is an oxide ion like the rest, and is taken to be the one that is left over when all O are matched to the perfect film's sites by the least movement. At 0 two O are bonded, as a peroxide. The first starts lay within about 3.5 Å of the chosen O, and were followed wherever they relaxed to. The charge −1, which has one hole within 4.2 Å of the added O, was searched from their forms. A single hole counts as trapped if two atoms have at least 0.45 of its spin in r²SCAN, by Hirshfeld's moments. r²SCAN tends to spread a hole, and to distort the film too little about it. It may find none where a hybrid would, and the hybrids' single points may bind one too weakly. That, or a missed form, would make the correlation energy U too low. So a hole was also relaxed in HSE06 directly, with the metals pushed back from one O near the defect, and the spin set there. It began from r²SCAN's lowest minimum, or from the form with no hole, and r²SCAN's starts may include its result. In \"HSE06, relaxed\", levels and comparisons between sites take the lower of the two forms, unless that hole went over 4.2 Å away. Where it's over 0.1 eV the lower, those comparisons leave out the other methods' values that involve this charge, as a film's means always do. They leave out those values in every method where HSE06's hole didn't stay at the defect, and r²SCAN's lies over 0.2 eV above one that spread or went elsewhere. A formation energy has the Fermi level at the same method's conduction edge, counts O from ½O₂ at rest, and has Kumagai and Oba's correction for a charge's images. A level (q/q′) is the Fermi level at which those charges' lowest forms tie. Unless they say otherwise, levels are counted from the same method's conduction edge in the perfect cell, with its atoms at rest, so a positive one is in the band. The valence edge is that cell's highest filled level, and a level under it means that the holes would rather be in the band. Two charges' forms may lie at different places, and what is calculated from both then includes the energy of that move. The edges are from a 2×2×2 mesh through Γ. Electrons that spread over more than a quarter of the atoms are the band's, and give no value. Atoms' charges and spins, lengths and harmonic wavenumbers are r²SCAN's, the last with all but the defect's own atoms held. A free energy adds the ideal gases, those atoms' modes and an O₂'s spin states, less the chosen O's three modes for each O of the film that those atoms include or replace, and no other change in the film's vibrations or edges. To see whether the glass itself had relaxed, each of r²SCAN's forms was undone and relaxed, which can miss a gain. A form one hop away wasn't, and may include one. It's the end of a hop that was recorded, and others may end lower. In, Ga and Zn count as bonded to O, F or N within 2.65, 2.35 and 2.5 Å, and to Cl within 0.35 more. Two anions are bonded within 2.1 Å, or 2.3 with Cl. A metal's count of O leaves out an added O₂. Its bond to O is broken or made if it passes that length by 0.15 Å on both sides. Coordinates are in Å from the middle of the defect's anions, or from the O that has most of a lone hole, as are a form's distances to the chosen site and to other forms. The film's change leaves out any atom that is added or taken out, with its bonds.", "film's_making": "The film is modelled by 8 cubic, periodic and stoichiometric cells of 174 atoms, with no surface and no hydrogen of their own. A learned potential cooled each from a melt, at 10 K/ps from 1,900 to 700 K, at no pressure. r²SCAN relaxed the cells to zero pressure, though a cube keeps a shear stress of about 1 GPa, and aged them: it put a vacancy (neutral, and +2) or a proton at each O, or a hydride beside each metal atom, relaxed, undid that and relaxed again, and kept any form that was over 0.04 eV lower with no O–O or metal–metal bond. A wider search can still find lower ones. A sputtered or ALD film isn't made so, and its structure may differ.", "known_errors": "At 30 sites of ten such defects in three compositions, r²SCAN's search was repeated with up to twice the starts and other random shakes. Of their 55 forms, 51 kept their energy within 0.05 eV. The other four differed by 0.3 to 0.5 eV (20 to 35% of r²SCAN's mean gap), two each way, so a search can miss a lower form. In cells four times as large, relaxed again in r²SCAN at the lower cutoff and with no new search, 55 formation energies moved by 0.13 eV, and 39 levels by 0.12 (root mean squares; both about 9% of that gap). Those of charged added O, of two holes and of two trapped electrons moved by up to 0.5. At the same structures, 16 r²SCAN levels differed in VASP by 0.04 eV, and 47 formation energies by 0.08 (root mean squares; 3 and 6% of that gap). From each method's conduction edge, 27 two-electron levels of added O, and of N, F or Cl in an O's place, lay on average 0.60 eV higher in r²SCAN than in the RPA with G₀W₀'s edge, and 0.42 higher in HSE06 (20 and 14% of G₀W₀'s gap). DD-PBE0's and HISS's differed from the RPA's by 2 and 4% of it (root mean squares).", "lab_check": "No energy or level of this defect in an amorphous film was compared with a measurement, so those and their trends with composition are unchecked. We found no sound measured energy of a peroxide of In, Ga or Zn. In crystals, the enthalpies of making Li₂O₂, SrO₂ and BaO₂ from their metals' oxides and O₂ were compared with measured ones, at 298 K and with r²SCAN's harmonic modes. HSE06's were too high by 0.29 eV for each added O (a root mean square; 49% of their size), which misses our bar of 0.2 eV, DD-PBE0's by 49%, HISS's by 41% and r²SCAN's by 27%. HSE06's changes between metals were off by 17% of the measured changes, within our bar of 50%. HSE06's gap of amorphous InGaZnO₄ is 21% under measured ones, and DD-PBE0's and HISS's are 8 to 9% over.", "cell": {"atoms": "In36 Ga24 Zn12 O102", "side_Å": 13.07, "film's_density_g/cm³": 6.15}, "site": "cell 7, site 80, an O that was chosen at random, apart from its cell's others", "cell's_gap_eV": {"r²SCAN": 1.29, "HSE06": 2.39, "DD-PBE0": 3.25, "HISS": 3.32, "HSE06, relaxed": 2.43}, "calculated_static_permittivity_in_the_correction": 14.0, "charges": [{"charge": "0", "starting_structures": "51", "it_is": "a peroxide ion", "bonds": ["O–O at 1.467 Å"], "its_anions": [{"atom": "O", "its_metals_(and_how_many_O_each_has)": "Ga at 1.86 Å (4 O), In at 2.18 Å (6 O)", "Bader_charge_e": -0.72}, {"atom": "O", "its_metals_(and_how_many_O_each_has)": "Ga at 2.16 Å (5 O), In at 2.17 Å (6 O)", "Bader_charge_e": -0.67}], "from_the_chosen_site_Å": 2.99, "film's_change": {"furthest_move": "O by 0.57 Å", "move_over_0.5_Å": "1 O", "bonds_broken": "1 In–O"}, "atoms_within_3.5_Å_xyz": "O -0.15 0.69 -0.18; O 0.15 -0.69 0.18; Ga -0.70 0.74 -1.96; In -1.04 1.81 1.47; Ga 0.06 -2.11 -1.44; In -1.19 -1.90 1.40; O -1.07 -0.98 -2.49; O 2.72 0.43 0.98; O -2.36 0.22 1.84; O 1.86 -1.75 -1.56; Zn 2.79 -1.35 0.12; O -1.20 -2.93 -0.43; O 0.66 1.31 -3.07; O -2.49 2.41 0.02", "its_own_atoms'_wavenumbers_cm⁻¹": [904, 601, 408, 301, 268, 216], "formation_energy_eV": {"r²SCAN": 0.48, "HSE06": 0.59, "DD-PBE0": 0.57, "HISS": 0.46, "HSE06, relaxed": 0.58}, "to_add_for_a_free_energy_eV": {"against": "0.2 bar of O₂"}}, {"charge": "−1", "starting_structures": "8, of which 2 spread the hole over many atoms", "its_anions": [{"atom": "O", "its_metals_(and_how_many_O_each_has)": "In at 2.08 Å (6 O), In at 2.16 Å (5 O), In at 2.25 Å (7 O)", "Bader_charge_e": -1.02, "spin": 0.42}], "atoms_with_at_least_0.1_of_the_hole's_spin": [{"atom": "O", "its_metals_(and_how_many_O_each_has)": "Ga at 1.80 Å (4 O), In at 2.12 Å (7 O)", "Bader_charge_e": -0.98, "spin": 0.47, "is_the_defect's_own_atom": false}, {"atom": "O", "its_metals_(and_how_many_O_each_has)": "In at 2.08 Å (6 O), In at 2.16 Å (5 O), In at 2.25 Å (7 O)", "Bader_charge_e": -1.02, "spin": 0.42, "from_the_first_Å": 2.25, "is_the_defect's_own_atom": true}], "from_the_chosen_site_Å": 4.18, "film's_change": {"furthest_move": "O by 1.23 Å", "move_over_0.5_Å": "1 O and 2 In", "bonds_broken": "3 In–O", "bonds_made": "2 In–O"}, "atoms_within_3.5_Å_xyz": "O 0.00 0.00 0.00; In -0.66 -1.96 0.25; In 1.44 0.61 1.49; In -1.15 1.93 -0.01; O 0.04 1.47 -1.70; O -0.63 -1.19 2.26; O 2.72 0.58 -0.15; O -0.13 2.21 1.86; O -2.72 0.78 0.73; Zn 2.64 -1.12 -1.12; O 1.63 -2.64 -0.24; O -1.29 -2.57 -1.65; O 2.16 -1.31 2.24", "formation_energy_eV": {"r²SCAN": 0.2, "HSE06": 0.41, "DD-PBE0": 0.04, "HISS": -0.08, "HSE06, relaxed": 0.38}, "of_which_the_images'_correction_in_r²SCAN_eV": 0.07, "the_hole_as_it_relaxed_in_HSE06_directly,_with_that_method's_lengths_and_spins": {"its_anions": [{"atom": "O", "its_metals_(and_how_many_O_each_has)": "In at 2.08 Å (6 O), In at 2.16 Å (5 O), In at 2.25 Å (7 O)", "spin": 0.4}], "atoms_with_at_least_0.1_of_the_hole's_spin": [{"atom": "O", "its_metals_(and_how_many_O_each_has)": "Ga at 1.81 Å (4 O), In at 2.12 Å (7 O)", "spin": 0.52, "is_the_defect's_own_atom": false}, {"atom": "O", "its_metals_(and_how_many_O_each_has)": "In at 2.08 Å (6 O), In at 2.16 Å (5 O), In at 2.25 Å (7 O)", "spin": 0.4, "from_the_first_Å": 2.2, "is_the_defect's_own_atom": true}], "from_the_chosen_site_Å": 4.14, "from_the_other_charges'_forms_Å": {"0": 1.3, "−2": 2.9}, "film's_change": {"furthest_move": "O by 1.20 Å", "move_over_0.5_Å": "1 O and 2 In", "bonds_broken": "3 In–O", "bonds_made": "1 In–O"}, "formation_energy_eV": {"HSE06, relaxed": 0.38}}}, {"charge": "−2", "starting_structures": "39", "it_is": "an oxide ion", "its_anions": [{"atom": "O", "its_metals_(and_how_many_O_each_has)": "Ga at 1.80 Å (4 O), In at 2.11 Å (5 O), In at 2.55 Å (5 O)", "Bader_charge_e": -1.26}], "from_the_chosen_site_Å": 3.93, "film's_change": {"furthest_move": "O by 1.46 Å", "move_over_0.5_Å": "4 O, 2 In and 1 Ga", "bonds_broken": "4 In–O and 1 Ga–O", "bonds_made": "3 In–O"}, "atoms_within_3.5_Å_xyz": "O 0.00 0.00 0.00; Ga -0.70 -0.87 -1.41; In -1.18 -0.45 1.69; In 1.26 2.21 0.23; O -0.38 2.40 1.38; O -0.05 -2.33 1.69; O -2.81 0.42 0.56; O 0.43 -0.63 -2.84; O 2.93 0.98 0.16; O -2.12 -0.01 -2.26; O -1.25 -2.66 -1.75; O 0.73 2.99 -1.64", "its_own_atoms'_wavenumbers_cm⁻¹": [627, 419, 247], "highest_filled_Kohn–Sham_level,_where_it's_over_the_valence_edge_and_lies_at_the_defect,_from_the_conduction_edge_eV": {"HSE06, relaxed": -1.96}, "formation_energy_eV": {"r²SCAN": -0.41, "HSE06": -0.55, "DD-PBE0": -1.31, "HISS": -1.58, "HSE06, relaxed": -0.62}, "of_which_the_images'_correction_in_r²SCAN_eV": 0.36, "to_add_for_a_free_energy_eV": {"against": "0.2 bar of O₂"}}], "between_the_charges'_forms_in_r²SCAN_Å": {"0 and −1": 1.4, "0 and −2": 2.1, "−1 and −2": 2.9}, "levels_from_the_conduction_edge_eV": {"(0/−2)": {"r²SCAN": -0.44, "HSE06": -0.57, "DD-PBE0": -0.94, "HISS": -1.02, "HSE06, relaxed": -0.6}, "(0/−1)": {"r²SCAN": -0.28, "HSE06": -0.17, "DD-PBE0": -0.54, "HISS": -0.54, "HSE06, relaxed": -0.2}, "(−1/−2)": {"r²SCAN": -0.61, "HSE06": -0.96, "DD-PBE0": -1.34, "HISS": -1.5, "HSE06, relaxed": -1.0}}, "those_levels_over_the_valence_edge_eV": {"(0/−2)": {"r²SCAN": 0.85, "HSE06": 1.82, "DD-PBE0": 2.3, "HISS": 2.3, "HSE06, relaxed": 1.83}, "(0/−1)": {"r²SCAN": 1.02, "HSE06": 2.21, "DD-PBE0": 2.71, "HISS": 2.78, "HSE06, relaxed": 2.23}, "(−1/−2)": {"r²SCAN": 0.68, "HSE06": 1.43, "DD-PBE0": 1.9, "HISS": 1.82, "HSE06, relaxed": 1.43}}, "correlation_energy_U,_the_second_electron's_level_less_the_first's_eV": {"r²SCAN": -0.34, "HSE06": -0.79, "DD-PBE0": -0.8, "HISS": -0.96, "HSE06, relaxed": -0.8}, "stablest_of_these_charges_at_the_conduction_edge,_before_any_hop": {"r²SCAN": "−2", "HSE06": "−2", "DD-PBE0": "−2", "HISS": "−2", "HSE06, relaxed": "−2"}, "those_methods_agree_on_it": true, "notes": ["At charge −1, the film doesn't go back once the defect is undone, but in r²SCAN stays 0.06 eV over where it began."], "note_on_the_runs": "A run of rough relaxations has up to four, with the time of all and the steps of the longest.", "run_times": ["rough r²SCAN relaxations of a search, in our DFT code, 36 runs (174 to 175 atoms): 182 to 1,783 s each on 4 vCPUs (AMD EPYC, Intel Xeon).", "relaxations with a learned potential, and not DFT, 2 runs (175 atoms): 7 to 8 s each on one shared H100.", "r²SCAN relaxation and single point, in our DFT code, 4 runs (174 to 175 atoms): 178 to 480 s each on 8 vCPUs (AMD EPYC).", "single points in HSE06, DD-PBE0, HISS, with the search for lower states, in our DFT code, 3 runs (175 atoms): 58 to 120 s each on one H100.", "HSE06 relaxation and single point, in our DFT code, 4 runs (175 atoms): 25 to 66 s each on one H100.", "r²SCAN force constants by finite differences, in our DFT code, 3 runs (174 to 175 atoms): 235 to 797 s each on 8 vCPUs (AMD EPYC, Intel Xeon).", "the molecule O₂ in each method, in our DFT code (2 atoms): 291 s on 8 vCPUs (AMD EPYC).", "rough r²SCAN relaxations of a search, in our DFT code (174 atoms): 15 s on one H200.", "r²SCAN relaxation and single point, in our DFT code (174 atoms): 17 s on one H200.", "single points in HSE06, DD-PBE0, HISS, with the search for lower states, in our DFT code (174 atoms): 40 s on one H200.", "HSE06 relaxation and single point, in our DFT code (174 atoms): 29 s on one H200.", "single points in r²SCAN, HSE06, DD-PBE0, HISS, with the search for lower states, in our DFT code (174 atoms): 172 s on one H200.", "single points in HSE06, with the search for lower states, in our DFT code (174 atoms): 41 s on one H200."]}